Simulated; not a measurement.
{"formula": "NiNb2O6", "space_group": "C2/m", "property": "electric field gradients and quadrupole couplings", "method": {"name": "r²SCAN+U (U = 2.4 eV on Ni)", "program": "our DFT code", "known_error": "In our tests on 74 crystals, none a known magnet or with a U, 83 quadrupole couplings lay typically 10% from the measured ones, but small ones can be far off, and in four salts with nearly degenerate d orbitals Fe's Mössbauer splittings were mostly 1.6 to 3 times too large."}, "notes": ["The gradients are for atoms at rest. Vzz is the tensor's principal value of largest size. A coupling is the size of eQVzz/h, for the isotope's tabulated quadrupole moment Q (Stone, IAEA, INDC(NDS)-0833, 2021). A site's number counts its element's sites in the structure's order.", "The gradient at Ni is less sure than the known error says. In our repeats of gradients over 0.3 × 10²¹ V/m² that passed our other checks, our DFT code's and VASP's sizes differed by over a quarter at 17 of 48 sites of Ni and 12 of 44 of Ir, against 4% of all others.", "The gradients are those of the magnetic state, whose order, uneven filling of the orbitals or slight distortion can give a site a gradient or an asymmetry that the structure's symmetry forbids. Where it makes a site's atoms differ, the largest is given. An NQR line leaves out the hyperfine field of that order, which would split it.", "The remaining notes are on the crystal's structure and ground state.", "In our tests on oxides of divalent Mn or Ni, the gap in r²SCAN with a U was mostly too narrow, by up to 1.8 eV.", "r²SCAN+U can choose the wrong magnetic order, or give one to a crystal that really has none."], "caution": "Some of these results are doubtful; see the notes after them.", "structure": {"cell": {"a": 9.07, "b": 6.591, "c": 7.371, "beta": 112.35}, "sites": [["Ni", "4i", 0.3407, 0, 0.8377], ["Nb", "2a", 0, 0, 0], ["Nb", "2c", 0, 0, 0.5], ["Nb", "4i", 0.3457, 0, 0.3155], ["O", "4g", 0, 0.2908, 0], ["O", "4i", 0.1057, 0, 0.3011], ["O", "4i", 0.2332, 0, 0.0396], ["O", "4i", 0.4327, 0, 0.6236], ["O", "8j", 0.1571, 0.2003, 0.6593]], "relaxed_in": "r²SCAN+U (U = 2.4 eV on Ni)", "starting_structure": "a calculated one from the Materials Project"}, "values": {"sites": {"Ni": {"Vzz_1e21_V_per_m2": 1.58, "asymmetry": 0.2, "isotope": "61Ni", "quadrupole_coupling_size_MHz": 6.2, "highest_NQR_line_MHz": 3.12}, "Nb1": {"Vzz_1e21_V_per_m2": -22.7, "asymmetry": 0.41, "Vzz_axis": "along b (towards a neighbouring O)", "isotope": "93Nb", "quadrupole_coupling_size_MHz": 175, "highest_NQR_line_MHz": 28.8}, "Nb2": {"Vzz_1e21_V_per_m2": 7.11, "asymmetry": 0.93, "Vzz_axis": "towards a neighbouring O", "isotope": "93Nb", "quadrupole_coupling_size_MHz": 55.0, "highest_NQR_line_MHz": 8.5}, "Nb3": {"Vzz_1e21_V_per_m2": 10.4, "asymmetry": 0.17, "Vzz_axis": "at 51° to its shortest bond (to O)", "isotope": "93Nb", "quadrupole_coupling_size_MHz": 80.2, "highest_NQR_line_MHz": 13.3}, "O1": {"Vzz_1e21_V_per_m2": 2.2, "asymmetry": 0.73, "isotope": "17O", "quadrupole_coupling_size_MHz": 1.36, "highest_NQR_line_MHz": 0.377}, "O2": {"Vzz_1e21_V_per_m2": -4.27, "asymmetry": 0.4, "isotope": "17O", "quadrupole_coupling_size_MHz": 2.64, "highest_NQR_line_MHz": 0.77}, "O3": {"Vzz_1e21_V_per_m2": 4.02, "asymmetry": 0.57, "isotope": "17O", "quadrupole_coupling_size_MHz": 2.49, "highest_NQR_line_MHz": 0.707}, "O4": {"Vzz_1e21_V_per_m2": 3.91, "asymmetry": 0.71, "isotope": "17O", "quadrupole_coupling_size_MHz": 2.42, "highest_NQR_line_MHz": 0.672}, "O5": {"Vzz_1e21_V_per_m2": 2.15, "asymmetry": 0.7, "isotope": "17O", "quadrupole_coupling_size_MHz": 1.33, "highest_NQR_line_MHz": 0.371}}}, "ground_state": {"method": "r²SCAN+U", "program": "our DFT code", "energy_above_hull_meV_per_atom": 65, "magnetic_order": "antiferromagnetic"}, "notes_on_the_results": {"notes": ["By Löwdin's projections, Nb1's d orbitals hold 3.01 electrons, and dxy + dx²−y² − (dxz + dyz)/2 − dz² is −0.28, with z along the axis of Vzz; Nb2's d orbitals hold 2.95 electrons, and dxy + dx²−y² − (dxz + dyz)/2 − dz² is −0.03, with z along the axis of Vzz; Nb3's d orbitals hold 3.00 electrons, and dxy + dx²−y² − (dxz + dyz)/2 − dz² is +0.10, with z along the axis of Vzz. These counts move charge from anions to cations, so they compare only between sites with like neighbours, and to about 0.03 electron. A positive imbalance makes Vzz more positive, but uneven p orbitals, which aren't counted, often outweigh it.", "Where the asymmetry is near 1, Vzz's sign and axis say little.", "The remaining notes are on the crystal's structure and ground state.", "The crystal lies 65 meV per atom above another structure of this formula, a measured one (COD 2002316) in space group Pbcn."]}, "run_times": {"this_property": ["Our DFT code, r²SCAN+U single point with electric field gradients (18 atoms, 192 k-points, spin-polarised): 54 s on 16 vCPUs (AMD EPYC).", "Our DFT code, r²SCAN+U single point (18 atoms, 192 k-points, spin-polarised): 52 s on 16 vCPUs (AMD EPYC).", "Together these used 28 vCPU-minutes."]}}